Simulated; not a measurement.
{"formula": "Li7Co3Mn2O12", "space_group": "C2/m", "property": "relaxed structure and formation energy", "method": {"name": "r²SCAN+U (U = 2.3 eV on Co and 1.7 eV on Mn)", "program": "dft", "known_error": "On oxides and halides with a U in our tests, it missed measured formation enthalpies by 0.03 eV per atom and volumes by 1% on average. Its competing phases and elements may have used any of our builds. Put on one zero, their energies agreed within 0.13 meV per atom in nine of ten, but about one magnetic run in fifty ended in another state."}, "notes": ["A learned potential took the relaxation's first steps, and DFT finished it. No distortion of lower symmetry was looked for, except any that an order of spins or orbitals brings, so the crystal may be unstable against one.", "The hull is built from a list of measured and predicted phases of these elements, in the same method. Most of those were relaxed by a learned potential and then loosely by DFT, which in a few left the potential's cell as it was.", "The energies of the metals with a U, and of O₂, F₂ and Cl₂, each have a shift that is fitted to measured formation enthalpies.", "A label such as Li1 counts that element's sites, in the structure's order.", "The formation energy is relative to bcc Li, Co's fitted energy, Mn's fitted energy and O₂'s fitted energy.", "In our tests on oxides, the gap in r²SCAN with a U missed measured ones by 0.5 eV on average, and was about as often too wide as too narrow.", "r²SCAN+U can choose the wrong magnetic order, or give one to a crystal that really has none."], "caution": "Some of these results are doubtful; see the notes after them.", "values": {"formation_energy_eV_per_atom": -1.948, "energy_above_hull_meV_per_atom": 1, "band_gap_eV": 2.35, "gap_is_direct": false, "least_direct_gap_eV": 2.48, "density_g_per_cm3": 4.51, "volume_Å3_per_atom": 8.08, "magnetic_order": "ferromagnetic", "kind_of_order_is_decided_in_this_method": false, "net_moment_μB_per_formula_unit": 6.0, "dimensions_of_bonding": 3, "is_polar": false, "nearest_neighbours_Å": {"Mn–O": 1.9, "Co–O": 1.92, "Li–O": 2.02}, "neighbours": {"Li1": "6 O at 2.04 Å [LiO₆ octahedron, angles 85 to 95°]", "Li2 and Li3": "6 O at 2.02 to 2.12 Å [LiO₆ octahedron, angles 83 to 97°]", "Co1 and Co2": "6 O at 1.92 to 1.93 Å [CoO₆ octahedron, angles 85 to 95°]", "Mn": "6 O at 1.90 Å [MnO₆ octahedron, angles 84 to 93°]", "O1 and O3": "3 Co at 1.92 to 1.93 Å and 3 Li at 2.06 to 2.10 Å", "O2 and O4": "2 Mn at 1.90 Å and 4 Li at 2.02 to 2.12 Å"}, "shortest_distances_of_other_pairs_Å": {"Li–Li": 2.77, "Co–Co": 2.82, "Li–Mn": 2.82, "Mn–Mn": 2.82, "Li–Co": 2.83}, "lowest_mixture_of_other_formulas": [{"formula": "LiCoO2", "space_group": "R-3m", "share_of_atoms": 0.5, "formation_energy_eV_per_atom": -1.699, "structure_is_from": "the Materials Project"}, {"formula": "Li2MnO3", "space_group": "C2/m", "share_of_atoms": 0.5, "formation_energy_eV_per_atom": -2.198, "structure_is_from": "the Materials Project"}], "energy_above_that_mixture_meV_per_atom": 1}, "structure": {"cell": {"a": 4.886, "b": 8.463, "c": 9.52, "beta": 99.85}, "sites": [["Li", "2a", 0, 0, 0], ["Li", "4i", 0.2439, 0, 0.7483], ["Li", "8j", 0.2478, 0.1639, 0.2516], ["Co", "2d", 0, 0.5, 0.5], ["Co", "4h", 0, 0.1669, 0.5], ["Mn", "4g", 0, 0.3333, 0], ["O", "4i", 0.1303, 0, 0.3905], ["O", "4i", 0.3941, 0, 0.1135], ["O", "8j", 0.1306, 0.3333, 0.3918], ["O", "8j", 0.1403, 0.1781, 0.8865]], "relaxed_in": "r²SCAN+U (U = 2.3 eV on Co and 1.7 eV on Mn)", "before_relaxation": {"source": "a calculated one from the Materials Project", "space_group": "C2/m", "cell": {"a": 5.06, "b": 8.79, "c": 9.852, "beta": 100.26}, "sites": [["Li", "2a", 0, 0, 0], ["Li", "4i", 0.2445, 0, 0.7514], ["Li", "8j", 0.2469, 0.1645, 0.246], ["Co", "2d", 0, 0.5, 0.5], ["Co", "4h", 0, 0.1654, 0.5], ["Mn", "4g", 0, 0.3341, 0], ["O", "4i", 0.129, 0, 0.3821], ["O", "4i", 0.3976, 0, 0.1115], ["O", "8j", 0.1331, 0.3384, 0.3864], ["O", "8j", 0.1416, 0.1791, 0.8884]]}}, "notes_on_the_results": {"notes": ["Through its 6 O, Li1 shares edges with 6 Li and 6 Mn, and corners with 6 Li (Li–O–Li 171°). Through their 6 O, Li2 and Li3 each share edges with 7 Li, 3 Co and 2 Mn, and corners with 1 Li (Li–O–Li 171°), 3 Co and 2 Mn. Through its 6 O, each Co shares edges with 6 Li and 6 Co, and corners with 6 Li. Through its 6 O, Mn shares edges with 9 Li and 3 Mn, and corners with 6 Li.", "Another structure of this formula, one from the Materials Project in space group P1, lies 198 meV per atom above the crystal.", "The magnetic order is undecided, since the lowest states are too close to rank with confidence.", "Occupations of the d shells' natural orbitals, out of 1 for each spin, with U = 2.3 eV on Co and 1.7 eV on Mn: Co1, 1.00 × 2, 0.99, 0.33 × 2 in both spins; Co2, 1.00 × 2, 0.99, 0.33 × 2 in both spins; Mn, majority 1.00 × 2, 0.99, 0.48 × 2 and minority 0.33 × 2, 0.13 × 2, 0.12.", "The band gap is indirect, from a point near k = (0.15, 0.48, −0.51) to a point near k = (0.66, 0, −0.24). Both edges of the gap belong to the majority spin. The least direct gap within one spin lies at a point near k = (0.24, 0.6, 0.41). Here k is in the reciprocal axes of the conventional cell."]}, "run_times": {"relaxation_and_ground_state": ["The learned potential PET-OMat, first guess at the structure, which DFT may not use (24 atoms): 15 s on 4 vCPUs (AMD EPYC).", "r²SCAN+U single point, 11 runs (24 atoms): from 10 s (30 k-points, light settings) to 55 s (50 k-points, spin-polarised) on 4 vCPUs (Intel Xeon), summing to 4.8 min.", "r²SCAN+U single point, 21 runs (spin-polarised): from 10 s (48 atoms, 15 k-points, light settings) to 65 s (48 atoms, 128 k-points) on 16 vCPUs (Intel Xeon), summing to 8.5 min.", "r²SCAN+U search for the lowest filling of the orbitals, 2 runs (24 atoms, 12 k-points, spin-polarised, light settings): 8.2 to 9.6 min each on 4 vCPUs (Intel Xeon).", "r²SCAN+U relaxation (24 atoms, 48 k-points, spin-polarised, 5 steps): 15 s on 16 vCPUs (Intel Xeon).", "r²SCAN+U single point with band energies, 3 runs (24 atoms, 256 k-points, spin-polarised): from 31 s (bands at 30 k-points) to 53 s (bands at 67 k-points) on 16 vCPUs (Intel Xeon), summing to 2.3 min.", "Together these used 4.5 vCPU-hours."]}}